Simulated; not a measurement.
{"subject": "Diffusion of one Ta adatom at a close-packed step of Ni(100)", "series": ["Adatoms at a close-packed step of Ni(100), in which the adatom changes", "Ta adatoms at a close-packed step of metals' fcc (100) faces, in which the substrate's metal changes"], "substrate": "The cell has Ni₈₀ and one adatom, in 10.05 × 11.51 Å at 84°, and is 23.3 Å high. It was cut from the fcc crystal (a = 3.554 Å in RPBE), with close-packed rows along x, and its lowest 40 atoms are held. The slab is the vicinal (9 1 1) face, whose straight steps have no kinks and lie only four or five rows apart. In RPBE the slab's moments of over 0.3 μB are all parallel. The clean slab was relaxed in each semilocal method, also from one random shake, which found nothing lower by over 0.02 eV. No other reconstruction was tried, whatever the real face does.", "method": {"RPBE": "Plane-wave PAW in the DFT code, with a cutoff of 420 eV (the middle of a smooth one), 3 × 3 k-points centred on Γ, Gaussian smearing of 0.15 eV extrapolated to zero, and a dipole correction. Spin is collinear, with a free moment. Each site and saddle is converged to 0.03 eV/Å on DFT's own forces, and each saddle's DFT curvature along its path is negative or nearly zero, unless a doubt says otherwise. Forces had an SCF tolerance of 1e-6 eV an atom, which is looser than the default. Each energy had the default, and the program's search for lower electronic states. In a magnetic slab that search keeps the order of the slab's moments.", "r²SCAN+rVV10": "Converged in the same way at its own lattice constant (-2.5%), with a cutoff of 510 eV. Its points began at RPBE's, and it had no search of its own for other sites or paths.", "search": "The learned potential PET-OMat-S v1.0.0, corrected to this case's 36 RPBE points, proposed the structures. From 18 unlike places it found 4 sites and traced 6 paths between sites, and 1 exchange with one surface atom, of which DFT followed the lowest if it came within about 0.6 eV of the hops. Every energy here is DFT's, but which sites a saddle joins, and the stability of each point in other directions, rest on that corrected potential.", "left_out": "The energies have no zero-point or thermal part, and no spin–orbit coupling. The cell is neutral, and the surface has no defects but those named."}, "known_errors": ["Against 5 measured barriers along steps, r²SCAN+rVV10's median error is 35% (0.27 eV), and against 10 measured Ehrlich–Schwoebel barriers it is 0.15 eV (120% of their mean size), with 0.68 eV the worst. PBEsol's are 39% and 136%, and RPBE's 30% and 98%. Always guessing the median measured value would err by 18% and 0.05 eV (44%), so both miss our marks. It was noticed afterwards that one measured descent probably counts from a trap at the step's brink. Counted so, r²SCAN+rVV10's median error falls to 0.10 eV (85%), which still misses. Real steps have kinks, at which descent can be easier. On flat faces, mostly of metals, r²SCAN+rVV10's barriers have a median error of 26% against 87 measurements, which misses our mark of 20%.", "Against 26 measured adsorption energies of metal atoms, nearly all on metals, r²SCAN+rVV10's median error is 26% (0.53 eV; always guessing the measured median gives 15%), and it binds too strongly in 21. That misses our mark of 10%.", "A harder search from other starts, begun on another potential, was made for 7 random cases of this sort (1 slower one had not ended, and may do worse). It changed none of 27 barriers by over 0.03 eV, and 1 more had a value in only one of the searches. Rearranged structures are only met by chance, and it met one over 0.1 eV below the usual search's lowest in none of those cases.", "In 4 random cases at steps, one more layer with a finer k-mesh and more vacuum changed barriers by a mean of 0.02 eV (4% of their mean size) and at most 0.05 eV, and adsorption energies by a mean of 0.01 eV (1% or less of their mean size) and at most 0.01 eV. It changed one case's Ehrlich–Schwoebel barriers by more, from +0.09 to -0.06 eV by a hop, and from -0.07 to -0.16 by exchange. Wider terraces weren't tried. "], "meanings": "An adsorption energy is from the clean slab and the free atom, and is negative where the atom binds. The terrace's hop runs along the step, between the first and second rows behind the edge's own. A barrier for descending counts from the lowest site at the brink, or from the terrace's if the brink has none. An Ehrlich–Schwoebel barrier is the descent's saddle less that of the terrace's hop. In an exchange the adatom takes the place of an atom of the edge, and pushes it out to the step's foot. Exchange on the terrace and along the foot isn't covered, though on some (100) faces it is the terrace's easier move.", "doubts": ["Some of these results are doubtful; see the notes after them."], "energies_eV": {"barrier for hopping on the terrace": {"RPBE": 1.082, "r²SCAN+rVV10": 1.032}, "barrier for hopping along the step's foot": {"RPBE": 0.505, "r²SCAN+rVV10": 0.505}, "barrier for descending by a hop": {"RPBE": 1.918, "r²SCAN+rVV10": 1.991}, "Ehrlich–Schwoebel barrier, by a hop": {"RPBE": 1.034, "r²SCAN+rVV10": 1.305}, "barrier for descending by exchange": {"RPBE": 0.423, "r²SCAN+rVV10": 0.553}, "Ehrlich–Schwoebel barrier, by exchange": {"RPBE": -0.461, "r²SCAN+rVV10": -0.132}, "energy at the step's foot, from the terrace": {"RPBE": -0.602, "r²SCAN+rVV10": -0.564}, "adsorption energy at the step's foot": {"RPBE": -7.183, "r²SCAN+rVV10": -7.772}, "adsorption energy in the rearranged structure": {"RPBE": -7.695}}, "rates_per_second": {"about": "At 25, 100, 250 and 400 °C, for crossing one copy of that saddle from the site that its barrier counts from, by transition-state theory with no tunnelling or recrossing. Every method takes RPBE's prefactors, which treat the adatom alone, on a held slab, as a quantum harmonic oscillator. The prefactors haven't been checked against measurements, and an error of 0.1 eV in a barrier changes a rate 49-fold at 25 °C and 5.6-fold at 400 °C.", "hopping on the terrace": {"prefactor": "2.3e12, 2.3e12, 2.3e12, 2.3e12 (from vibrations of 3.1, 3.1 and 4.6 THz at the site, and 4.0 and 4.7 THz across the saddle)", "RPBE": "1.2e-6, 5.7e-3, 8.8e1, 1.9e4", "r²SCAN+rVV10": "8.4e-6, 2.7e-2, 2.7e2, 4.4e4"}, "hopping along the step's foot": {"prefactor": "2.5e12, 2.5e12, 2.5e12, 2.5e12 (from vibrations of 2.6, 3.1 and 4.4 THz at the site, and 3.0 and 4.7 THz across the saddle)", "RPBE": "7.3e3, 3.8e5, 3.4e7, 4.1e8", "r²SCAN+rVV10": "7.3e3, 3.8e5, 3.4e7, 4.1e8"}, "descending by a hop": {"prefactor": "2.7e12, 2.7e12, 2.7e12, 2.7e12 (from vibrations of 3.0, 3.0 and 4.6 THz at the site, and 3.6 and 4.2 THz across the saddle)", "RPBE": "1.0e-20, 3.4e-14, 9.0e-7, 1.2e-2", "r²SCAN+rVV10": "6.0e-22, 3.5e-15, 1.8e-7, 3.4e-3"}, "descending by exchange": {"prefactor": "2.3e12, 2.3e12, 2.3e12, 2.3e12 (assumed to be that for hopping on the terrace, so these rates may be tenfold off or more)", "RPBE": "1.7e5, 4.5e6, 2.0e8, 1.6e9", "r²SCAN+rVV10": "1.1e3, 8.0e4, 1.1e7, 1.7e8"}}, "sites_and_saddles_in_RPBE": {"terrace site": {"nearest_neighbours_A": "4 Ni at 2.33", "distance_beyond_the_edge's_row_A": -3.72, "height_over_the_edge's_row_A": 1.59, "most_displaced_atom_of_the_slab": "Ni, by 0.10 Å", "adatom's_Bader_charge_e": 0.83, "adatom's_Hirshfeld_moment_muB_along_the_top_layer's": -0.26, "change_in_the_work_function_eV": -0.65, "atoms_around_the_adatom_A": "Ta 0.00 0.00 0.00; Ni -1.29 1.49 -1.24; Ni 1.29 1.48 -1.24; Ni -1.29 -1.06 -1.63; Ni 1.29 -1.06 -1.63; Ni 0.00 0.49 -3.20; Ni 0.01 -2.00 -3.60; Ni -2.51 0.49 -3.22; Ni 2.52 0.49 -3.22; Ni 0.00 2.98 -2.85"}, "saddle on the terrace": {"energy_over_the_terrace_site_eV": 1.082, "nearest_neighbours_A": "2 Ni at 2.18", "distance_beyond_the_edge's_row_A": -3.69, "height_over_the_edge's_row_A": 1.5, "most_displaced_atom_of_the_slab": "Ni, by 0.34 Å", "adatom's_Bader_charge_e": 0.84, "adatom's_Hirshfeld_moment_muB_along_the_top_layer's": -0.36, "change_in_the_work_function_eV": -0.55, "adatom's_rough_share_of_the_motion_along_the_path": 0.91, "atoms_around_the_adatom_A": "Ta 0.00 0.00 0.00; Ni 0.00 -1.28 -1.77; Ni 0.00 1.77 -1.28; Ni 2.41 1.38 -1.14; Ni -2.42 1.40 -1.15; Ni -2.42 -1.02 -1.52; Ni 2.43 -1.04 -1.52; Ni -1.25 0.46 -3.12; Ni 1.25 0.46 -3.12; Ni 0.00 -3.62 -2.04; Ni 0.00 4.06 -0.92"}, "site at the brink": {"energy_over_the_terrace_site_eV": 0.198, "nearest_neighbours_A": "2 Ni at 2.32, 2 Ni at 2.34", "distance_beyond_the_edge's_row_A": -1.22, "height_over_the_edge's_row_A": 1.57, "most_displaced_atom_of_the_slab": "Ni, by 0.11 Å", "adatom's_Bader_charge_e": 0.81, "adatom's_Hirshfeld_moment_muB_along_the_top_layer's": -0.29, "change_in_the_work_function_eV": -0.67, "atoms_around_the_adatom_A": "Ta 0.00 0.00 0.00; Ni 1.29 -1.05 -1.62; Ni -1.29 -1.05 -1.62; Ni 1.28 1.46 -1.30; Ni -1.28 1.46 -1.30; Ni 0.00 0.49 -3.21; Ni 0.00 -1.99 -3.59; Ni 0.00 3.04 -2.77; Ni -2.52 0.51 -3.22; Ni 2.52 0.51 -3.22"}, "saddle of the descent by a hop": {"energy_over_the_terrace_site_eV": 2.116, "nearest_neighbours_A": "2 Ni at 2.18", "distance_beyond_the_edge's_row_A": 0.59, "height_over_the_edge's_row_A": 1.54, "most_displaced_atom_of_the_slab": "Ni, by 0.18 Å", "adatom's_Bader_charge_e": 0.69, "adatom's_Hirshfeld_moment_muB_along_the_top_layer's": -0.93, "change_in_the_work_function_eV": -0.7, "adatom's_rough_share_of_the_motion_along_the_path": 0.82, "atoms_around_the_adatom_A": "Ta 0.00 0.00 0.00; Ni 1.43 -0.35 -1.61; Ni -1.43 -0.35 -1.61; Ni 0.00 1.25 -2.88; Ni 1.26 -2.77 -1.92; Ni -1.26 -2.77 -1.92; Ni 0.00 -1.29 -3.45; Ni 2.54 1.26 -3.02; Ni -2.55 1.25 -3.02; Ni 3.81 -0.33 -1.62; Ni -3.81 -0.33 -1.62"}, "saddle of the descent by exchange": {"energy_over_the_terrace_site_eV": 0.622, "nearest_neighbours_A": "2 Ni at 2.26, 1 Ni at 2.35, 1 Ni at 2.42", "distance_beyond_the_edge's_row_A": -1.03, "height_over_the_edge's_row_A": 1.15, "most_displaced_atom_of_the_slab": "Ni, by 0.83 Å", "adatom's_Bader_charge_e": 0.88, "adatom's_Hirshfeld_moment_muB_along_the_top_layer's": -0.23, "change_in_the_work_function_eV": -0.44, "adatom's_rough_share_of_the_motion_along_the_path": 0.37, "atoms_around_the_adatom_A": "Ta 0.00 0.00 0.00; Ni -0.98 -1.57 -1.30; Ni -0.89 1.97 -0.66; Ni 1.76 1.29 -0.90; Ni 1.67 -1.27 -1.21; Ni 0.37 0.25 -2.68; Ni -2.05 0.26 -2.74; Ni -3.27 1.26 -0.94; Ni 0.47 2.78 -2.46; Ni -3.38 -1.22 -1.30; Ni 0.43 -2.25 -3.21; Ni 2.94 0.26 -2.82"}, "site at the step's foot": {"energy_over_the_terrace_site_eV": -0.602, "nearest_neighbours_A": "2 Ni at 2.36, 2 Ni at 2.41, 1 Ni at 2.46", "distance_beyond_the_edge's_row_A": 2.51, "height_over_the_edge's_row_A": -0.06, "most_displaced_atom_of_the_slab": "Ni, by 0.10 Å", "adatom's_Bader_charge_e": 0.93, "adatom's_Hirshfeld_moment_muB_along_the_top_layer's": -0.28, "change_in_the_work_function_eV": -0.35, "atoms_around_the_adatom_A": "Ta 0.00 0.00 0.00; Ni -1.30 -0.92 -1.74; Ni 1.31 -0.92 -1.73; Ni -1.27 1.56 -1.33; Ni 1.28 1.56 -1.33; Ni 0.01 -2.44 -0.27; Ni 0.01 0.58 -3.31; Ni -2.51 -2.48 -0.29; Ni 2.52 -2.48 -0.29; Ni 0.01 -1.90 -3.73"}, "saddle along the step's foot": {"energy_over_the_terrace_site_eV": -0.097, "nearest_neighbours_A": "1 Ni at 2.24, 1 Ni at 2.40, 2 Ni at 2.42", "distance_beyond_the_edge's_row_A": 2.15, "height_over_the_edge's_row_A": 0.15, "most_displaced_atom_of_the_slab": "Ni, by 0.30 Å", "adatom's_Bader_charge_e": 0.91, "adatom's_Hirshfeld_moment_muB_along_the_top_layer's": -0.29, "change_in_the_work_function_eV": -0.31, "adatom's_rough_share_of_the_motion_along_the_path": 0.79, "atoms_around_the_adatom_A": "Ta 0.00 0.00 0.00; Ni -0.01 -0.60 -2.16; Ni 0.00 1.88 -1.50; Ni 1.26 -2.03 -0.40; Ni -1.26 -2.03 -0.40; Ni 2.48 -0.47 -1.79; Ni -2.49 -0.47 -1.80; Ni 2.48 1.96 -1.53; Ni -2.49 1.96 -1.53; Ni 1.28 0.98 -3.49; Ni -1.29 0.98 -3.49; Ni -0.01 -3.07 -2.33"}, "rearranged structure": {"energy_over_the_terrace_site_eV": -1.114, "nearest_neighbours_A": "3 Ni at 2.52, 1 Ni at 2.53, 2 Ni at 2.56, 2 Ni at 2.57", "distance_beyond_the_edge's_row_A": -2.47, "height_over_the_edge's_row_A": 0.19, "most_displaced_atom_of_the_slab": "Ni, by 2.53 Å, with its neighbours 1 Ni at 2.37, 1 Ni at 2.38, 1 Ni at 2.42, 1 Ni at 2.43, 1 Ni at 2.48 Å", "adatom's_Bader_charge_e": 1.08, "adatom's_Hirshfeld_moment_muB_along_the_top_layer's": -0.35, "change_in_the_work_function_eV": -0.14, "atoms_around_the_adatom_A": "Ta 0.00 0.00 0.00; Ni 2.51 0.01 -0.12; Ni 0.00 2.51 0.23; Ni -2.51 0.01 -0.12; Ni 0.00 -2.48 -0.49; Ni -1.25 -0.96 -2.01; Ni 1.25 -0.97 -2.01; Ni 1.25 1.51 -1.65; Ni -1.25 1.52 -1.65; Ni 2.50 2.44 0.24; Ni -2.50 2.45 0.24; Ni -2.50 -2.44 -0.49; Ni 2.50 -2.45 -0.49; Ni 0.00 0.57 -3.59"}}, "clean_surface": {"work_function_eV": {"RPBE": 4.63, "r²SCAN+rVV10": 4.88}, "largest_Hirshfeld_moment_of_an_atom_muB": {"RPBE": 0.78, "r²SCAN+rVV10": 0.92}}, "free_atom": {"moment_muB": {"RPBE": 3.0, "r²SCAN+rVV10": 3.0}}, "notes_on_the_results": {"doubts": ["The search met a structure in which the atom has gone beneath the surface, or displaced or reacted with its atoms, and which is 0.51 eV lower in RPBE. So any barriers are those of a metastable adatom, and the barrier to that structure, which wasn't calculated, may be lower."]}, "run_times": ["r²SCAN+rVV10 relaxation of a bulk metal in the DFT code (1 atoms): 9 s on 8 vCPUs (AMD EPYC).", "r²SCAN+rVV10 relaxation of a clean slab (80 atoms): 1,338 s on 16 vCPUs (Intel Xeon).", "RPBE relaxation of a bulk metal in the DFT code (1 atoms): 8 s on 8 vCPUs (AMD EPYC).", "RPBE relaxation of a clean slab, 2 runs (80 atoms): 109 to 387 s each on 16 vCPUs (Intel Xeon 6975P-C).", "search for sites and paths on the learned potential PET-OMat-S v1.0.0 (81 atoms): 179 s on 8 vCPUs (Intel Xeon).", "RPBE single points that steer the search in the DFT code, 6 runs (81 atoms): 17 to 32 s each on one H100.", "search for sites and paths on the learned potential PET-OMat-S v1.0.0, corrected to the DFT points so far, 3 runs (81 atoms): 167 to 279 s each on 8 vCPUs (AMD EPYC, Intel Xeon).", "RPBE points that settle a minimum, and its search for lower states, in the DFT code, 4 runs (81 atoms): 35 to 42 s each on one H100.", "RPBE points that settle a saddle, and its search for lower states, in the DFT code, 4 runs (81 atoms): 38 to 71 s each on one H100.", "RPBE single point of a clean slab, with the search for lower states, in the DFT code (80 atoms): 491 s on 16 vCPUs (AMD EPYC 9755).", "RPBE states of a free atom in the DFT code (1 atoms): 17 s on 8 vCPUs (AMD EPYC).", "RPBE single points for the adatom's vibrations in the DFT code, 6 runs (81 atoms): 28 to 34 s each on one H100.", "r²SCAN+rVV10 single point of a clean slab, with the search for lower states, in the DFT code (80 atoms): 1,713 s on 16 vCPUs (Intel Xeon).", "r²SCAN+rVV10 states of a free atom in the DFT code (1 atoms): 64 s on 8 vCPUs (AMD EPYC).", "r²SCAN+rVV10 points that settle a minimum, and its search for lower states, in the DFT code, 3 runs (81 atoms): 61 to 62 s each on one H100.", "r²SCAN+rVV10 points that settle a saddle, and its search for lower states, in the DFT code, 4 runs (81 atoms): 77 to 103 s each on one H100."]}